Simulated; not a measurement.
{"formula": "InAs", "space_group": "F-43m", "property": "point defect", "of": {"defect": "interstitial Cr"}, "method": {"name": "r²SCAN+rVV10 supercell at one k-point, searched from several starting structures in PBEsol, corrected for its size, and set against HSE06's band edges, with the energies of the states that are stable or nearly so from a larger supercell of 128 atoms", "program": "VASP 6.6.1, with our DFT code for the band edges and the permittivity, and pydefect 0.10.1 for the correction", "known_error": "Twenty-nine levels of Ti to Cu, nearly all in tetrahedral semiconductors, were 0.2 eV from measured ones on average, but both in gaps of over 3.5 eV were 0.8 too high; formation energies were 0.5 eV off for Schottky and Frenkel pairs, nearly all in halides, and a like calculation of neutral oxygen vacancies was 0.8 eV off; those tests had no larger supercell. This method failed a later check on impurities in Ge, which was that check's only host with a gap under 1 eV. It missed 7 of 21 measured levels, and we allowed at most a fifth. With each missed one put at a band edge, it was off by 24% of the gap on average, and a guess of mid-gap by 23%. That leaves out 9 more, which it hadn't settled or hadn't been run for."}, "notes": ["Charges from +4 to 0 were calculated, in a supercell of 54 atoms whose images lie 12.9 Å apart. There, at one mean-value k-point, away from Γ, VASP relaxed 31 defect structures with PBEsol, and then, with r²SCAN+rVV10, the best at each charge that the defect held. A relaxation stops, often at its first step in the second functional, once it is predicted to gain under 4 meV more in the first or 8 meV in the second, and that gain is counted. One that runs out of steps may have up to 50 meV left. The size correction (after Kumagai and Oba) uses a static permittivity of 14.9, from our DFT code's perturbation theory with r²SCAN. That functional gives this crystal a direct gap of only 0.15 eV, so the permittivity is a rough one, from a coarse k-mesh that avoids the points of high symmetry."], "caution": "Some of these results are doubtful; see the notes after them.", "values": {"host_band_gap_eV": 0.43, "stable_charges": [2, 1, 0], "further_charges_may_be_stable": true, "transition_levels": [{"charges": "+2/+1", "above_valence_band_eV": 0.09, "below_conduction_band_eV": 0.33}, {"charges": "+1/0", "above_valence_band_eV": null, "below_conduction_band_eV": null}], "formation_energy_with_fermi_level_at_valence_band_top_eV": {"+3": 1.21, "+2": 0.73, "+1": 0.83, "0": null}, "formation_energy_with_fermi_level_in_mid_gap_eV": 1.04, "growth_for_these_energies": {"favours_the_defect": "most", "chemical_potentials_from_elements_at_0_K_eV": {"Cr": -0.1}, "in_equilibrium_with": ["elemental In", "solid CrAs from the Materials Project"]}, "unpaired_electrons": {"+2": 4, "+1": 5}}, "structure": {"cell": {"a": 6.082}, "sites": [["In", "4a", 0, 0, 0], ["As", "4c", 0.25, 0.25, 0.25]], "relaxed_in": "r²SCAN+rVV10", "starting_structure": "a measured one from the Crystallography Open Database"}, "ground_state": {"method": "r²SCAN+rVV10", "program": "our DFT code", "energy_above_hull_meV_per_atom": 0, "magnetic_order": "none"}, "notes_on_the_results": {"notes": ["Aligned by the mean electrostatic potential, HSE06's valence-band top lies 0.14 eV below r²SCAN+rVV10's, and its conduction-band bottom 0.16 eV above r²SCAN+rVV10's, whose gap is 0.13 eV with the supercell's settings. Unless it is said below, a deep level stays put while those edges move, so its depth changes by that edge's shift.", "With r²SCAN+rVV10, VASP also relaxed the states that are stable or nearly so in a larger supercell, of 128 atoms whose images lie 17.2 Å apart, and corrected them likewise. That changed their energies by +0.05 eV at +2 and −0.01 eV at +1. The results include those changes, while the structures and any other state's energy are the first cell's. Counting from the valence-band top, the first cell alone gave (+2/+1) at 0.16 eV; (+1/0) not settled.", "The level (+1/0) isn't given: a further electron may well be held like the one before it, but this method can't show how deeply. It isn't known whether the defect can turn negative.", "At a charge of +2, with four unpaired electrons and 93% of the atoms' spin on one Cr, it has 4 As at 2.58 to 2.64 Å and 5 In at 3.09 to 3.14 Å. At a charge of +1, with five unpaired electrons and 94% of the atoms' spin on one Cr, it has 4 As at 2.63 to 2.66 Å and 6 In at 3.07 to 3.18 Å.", "From its element at 0 K, whatever else that would form, it costs 0.10 eV less.", "Where Cr has a partly filled d or f shell, its levels are less sure, since r²SCAN misplaces such a shell. That near the valence-band top, and at so high a charge, (+2/+1) may not lie in the gap at all, given the error of the correction for the cell's size.", "These further numbers aren't settled. By r²SCAN+rVV10's own states, at +4, +3, +2, +1 and 0, (+1/0) lies 1.64 eV inside the conduction band.", "These numbers aren't settled, and are only for information. With the Fermi level at the valence-band top, the formation energy came out at 1.25 eV or less at a charge of 0. A bound isn't a run's energy, but that of the next charge with a weakly bound carrier added.", "At a charge of +3, where it isn't stable, the last carriers may be the band's own, which only so small a cell holds near the defect. The level (+2/+1) lies inside r²SCAN's own valence band, and would leave the gap if it moved with that edge to HSE06's. Only its likeliest places were calculated, so a lower one may have been missed. Only the nearest neighbours are listed, so longer bonds may be left out.", "The functionals r²SCAN+rVV10, HSE06 and DD-RSH-CAM agree that this defect can turn positive (a donor level), and that it is stable at a charge of +2, +1 and 0. A level counts here however deep it is, and needn't dope the crystal. Further charges may be stable in each. The one level that can be compared is (+2/+1): r²SCAN+rVV10, HSE06 and DD-RSH-CAM put it 21%, 16% and 36% of the way up their gaps, and differ by 20% of the gap. Levels that aren't settled in r²SCAN+rVV10, HSE06 or DD-RSH-CAM are left out of this comparison, and the functionals may differ more on those. These results aren't independent: each hybrid starts from r²SCAN+rVV10's structures and spins and tries no other charge, and r²SCAN+rVV10 takes HSE06's band edges.", "Across a series of dopants between the atoms in this crystal, r²SCAN+rVV10 and HSE06 only partly agree on the trend of the levels that both give as values. Among 6 dopants, 15 pairs of those levels have the same charges and lie at least 5% of the gap apart in some functional, and both put 11 of these pairs in the same order. That leaves out any level that one of them doesn't settle, on which they may agree less. On whether a dopant can turn positive, negative, both or neither anywhere in the gap, they agree for 11 of the 11 whose stable charges both give. DD-RSH-CAM has too few of those levels to be compared.", "The remaining notes are on the crystal's structure and ground state.", "In r²SCAN+rVV10, a gap as narrow as this crystal's is often half the real one, or less."]}, "run_times": {"this_property": ["Our DFT code, r²SCAN single point, 2 runs (2 atoms): 2 s (6×6×6 k-mesh) and 6 s (9×9×9 k-mesh) on 4 vCPUs (AMD EPYC 9R45).", "Our DFT code, r²SCAN single point with band energies, 4 runs (2 atoms, 7×7×7 k-mesh): from 3 s (bands at 2 k-points) to 5 s (bands at 4 k-points) on 4 vCPUs, summing to 16 s.", "Our DFT code, HSE06 single point with band energies, 2 runs (2 atoms, 7×7×7 k-mesh): 5 s (bands at 1 k-point) and 17 s (bands at 2 k-points) on 16 vCPUs (AMD EPYC).", "Our DFT code, r²SCAN DFPT permittivity and Born charges with their ground state (2 atoms, 5×5×5 k-mesh): 16 s on 4 vCPUs (Intel Xeon Platinum 8488C).", "Our DFT code, r²SCAN DFPT Γ-point phonons with their ground state (2 atoms, 5×5×5 k-mesh): 31 s on 4 vCPUs (Intel Xeon Platinum 8259CL).", "pydefect, finite-size charge corrections, 32 runs: 2 to 3 s each on 4 vCPUs, summing to 74 s.", "Its runs, timed or not, include those on the perfect crystal, and any on an element, but not those behind its hull of competing phases."]}}